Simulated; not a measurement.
{"formula": "EuTiV2O8", "space_group": "C2", "property": "plasma frequency and Fermi velocity", "method": {"name": "r²SCAN", "program": "The DFT code and BoltzTraP2 26.3.1", "known_error": "In our tests on 28 metals, its plasma frequencies missed the measured ones by 13% in the median and were mostly too high, most of all in the magnets Fe and FeSn, at 1.7 and 2.6 times the measured."}, "notes": ["BoltzTraP2 interpolated the bands from 2640 irreducible k-points. The sums over the Fermi surface are at 300 K, without spin–orbit coupling. The plasma frequency is Drude's, unscreened. All electrons are taken to have one mean free path λ, which isn't calculated. Correlations that make electrons heavier are left out.", "These are the figures of the magnetic order that is given, and can change much with that order.", "The remaining notes are on the crystal's structure and ground state.", "r²SCAN puts Eu's filled 4f levels too high, which narrows the gap of a compound of divalent Eu or closes it, and its volume can be 5% too small.", "Without a U, r²SCAN can turn an insulating oxide or halide with moments into a metal.", "r²SCAN can choose the wrong magnetic order in a metal."], "caution": "The crystal's structure or ground state is in some doubt; see the notes after the results.", "values": {"plasma_frequency_eV": 0.9, "rms_fermi_velocity_1e5_m_per_s": 0.85, "resistivity_times_mean_free_path_1e-16_ohm_m2": 85.9, "lowest_plasma_frequency_eV": 0.25, "highest_plasma_frequency_eV": 1.18, "resistivity_times_mean_free_path_along_best_axis_1e-16_ohm_m2": 61.4, "resistivity_times_mean_free_path_along_worst_axis_1e-16_ohm_m2": 333, "spin_polarisation_of_current_percent": 67}, "structure": {"cell": {"a": 8.488, "b": 5.64, "c": 7.004, "beta": 91.41}, "sites": [["Eu", "2a", 0, 0, 0], ["Ti", "2b", 0, 0.987, 0.5], ["V", "4c", 0.1337, 0.4876, 0.2774], ["O", "4c", -0.0192, 0.23, 0.7013], ["O", "4c", 0.024, 0.7515, 0.294], ["O", "4c", 0.2123, 0.4772, 0.0633], ["O", "4c", 0.2245, 0.9865, 0.5492]], "relaxed_in": "r²SCAN", "starting_structure": "a calculated one from the Open Quantum Materials Database"}, "ground_state": {"method": "r²SCAN", "program": "dft", "energy_above_hull_meV_per_atom": 23, "magnetic_order": "ferromagnetic", "kind_of_order_is_decided_in_this_method": false}, "notes_on_the_results": {"notes": ["The plasma frequency is 1.18 eV along b, 0.98 along a and 0.25 along c, with a root mean square of 0.90.", "The resistivity times λ is 61.4 × 10⁻¹⁶ Ω m² along b, 64.0 along a and 333 normal to the ab plane, with a harmonic mean of 85.9.", "The mean plasma frequency is 0.82 eV for the majority spin and 0.37 eV for the minority spin, which add in squares. In these sums the two spins have 0.56 and 0.03 states per eV and atom, with root-mean-square velocities of 0.80 and 1.47 × 10⁵ m/s. With one relaxation time, the current's spin polarisation is 67%, in favour of the majority spin.", "The remaining notes are on the crystal's structure and ground state.", "The crystal's relaxation moved far from the starting structure.", "The magnetic order is undecided, since the lowest states are too close to rank with confidence."]}, "run_times": {"this_property": ["r²SCAN single point with band energies, 9 runs (12 atoms, 588 k-points, spin-polarised): from 60 s (bands at 349 k-points) to 2.9 min (bands at 946 k-points) on 16 vCPUs (Intel Xeon), summing to 17 min.", "BoltzTraP2, band interpolation and Boltzmann transport, 4 runs (12 atoms, 10 bands): from 4 s (140 irreducible k-points) to 34 s (2,640 irreducible k-points) on 4 vCPUs (AMD EPYC), summing to 50 s.", "Together these used 4.6 vCPU-hours."]}}